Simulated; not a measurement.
{"material": "Pnma SrZrO₃(010) on P6₃mc MoN(10-10)", "what": "A dielectric film's permittivity, and the inverse capacitance of its ideal interface, calculated in r²SCAN+rVV10", "check_against_measurements": "The interface capacitance from this method failed its check against measurements, so it is only an ideal, abrupt interface's and shouldn't be taken for a real device's. On six measured capacitors it did worse than guessing, being about 60 m²/F too low for two of amorphous Al₂O₃, for which sapphire stood in, and from 7 too low to 9 too high for the others. The permittivities were far better than guessing, but also missed the bars that were set beforehand: the static one through a few crystals with soft modes, and the electronic one narrowly.", "cell": {"method": "Both lattices are from r²SCAN+rVV10 in VASP, and the electrode is strained to fit the film. This is the pair's smallest fit, whose faces needn't be those that would grow. The learned potential PET-MAD, with D3's dispersion, relaxed 64 placings and chose the endings and how the two lie. r²SCAN+rVV10 in our DFT code then relaxed the stack to 0.01 eV/Å, within any symmetry that it nearly had, and with the electrode's last 3 Å held where that potential left it. The DFT runs have no spin. It wasn't searched for unstable modes, and nothing tests whether the two would react.", "film": {"bulk_lattice_lengths_A": [5.826, 8.203, 5.782], "atoms": 70, "thickness_between_outer_atoms_A": 27.4, "plane_at_the_interface_before_relaxing": "2 Zr and 2 O"}, "electrode": {"bulk_lattice_lengths_A": [5.733, 5.733, 5.637], "atoms": 32, "thickness_between_outer_atoms_A": 8.6, "plane_at_the_interface_before_relaxing": "2 N", "strain_in_the_plane": "+2.6% and +1.6%"}, "shortest_distance_across": "2.19 Å, from the electrode's N to the film's Zr"}, "definitions": "The permittivity is along the film's normal. For a film of thickness t, 1/C per area is t/(ε ε₀) plus this one interface's inverse capacitance, and a capacitor's other interface adds its own. t counts from where the film would begin if all its atoms had the density of its middle, and each Å by which that plane is moved into the film adds 11.29/ε m²/F. A negative value only means that the film acts thinner than t. The added oxide thickness is the same quantity in Å of SiO₂. The electrode's imperfect screening is included. A small part of that, the Fermi level's rise within its bands, was worked out from its levels outside the program. Here t counts from 0.57 Å above the electrode's highest atom. Our DFT code's own output counts t from the input's dielectric_boundary, midway between the two sides, and lacks that small part, so it prints another value.", "with_relaxed_ions": {"method": "r²SCAN+rVV10, on 5×5 k-points with 0.15 eV of Gaussian smearing. A charged sheet over the film draws in 3×10¹² holes per cm², and the values come from a straight line through the potential's change in the film. The ions relax in its field, at 0 K, with the film free along its normal and in shear but clamped in its plane. Constant forces cancel those that the first relaxation left. Electrons were tried first, with frozen ions, and gave no value.", "program": "Our DFT code (PAW, 500 eV)", "known_error": "The permittivity was a median of 4% from measurements at room temperature, on 39 crystals, but four of the five measured above 30 came out 18 to 110% too high. The inverse capacitance failed its check, and in trials on about 40 stacks a thicker film, a tighter relaxation or an electrode's finer k-mesh moved it by up to 0.8 m²/F, but for one that then fell into another structure.", "warnings": ["Some of these results are doubtful; see the notes after them."], "errors_from_the_lines_bend_and_any_leak_alone": {"permittivity": 0.5, "inverse_capacitance_m2_per_F": 0.07}, "static_permittivity": 34.7, "inverse_interface_capacitance_m2_per_F": 1.2, "added_oxide_thickness_A": 0.4, "notes_on_the_results": {"warnings": ["The gate stack's results may be inaccurate because the permittivity varies by 1.5% near the middle of the film. Use a thicker film of one material.", "So high a permittivity rests on a soft mode, and is very sensitive to the lattice and the temperature."]}}, "with_frozen_ions": {"method": "r²SCAN+rVV10, on 5×5 k-points with 0.15 eV of Gaussian smearing. A charged sheet over the film draws in 3×10¹² holes per cm², and the values come from a straight line through the potential's change in the film. The ions are frozen. Electrons were tried first, with frozen ions, and gave no value.", "program": "Our DFT code (PAW, 500 eV)", "known_error": "The permittivity was 5% too high on average, against 36 measured crystals. This inverse capacitance wasn't compared with measurements. A k-mesh twice as fine moved it by up to 0.3 m²/F on ten electrodes. VASP repeated it within 0.5 on five of the six stacks that had a value in both codes.", "errors_from_the_lines_bend_and_any_leak_alone": {"permittivity": 0.007, "inverse_capacitance_m2_per_F": 0.06}, "electronic_permittivity": 4.25, "inverse_interface_capacitance_m2_per_F": -0.5, "added_oxide_thickness_A": -0.2}, "bulk_crystal": {"method": "The dielectric response of the film's bulk crystal in r²SCAN+rVV10, along the film's normal, at 0 K and in a fixed cell", "program": "our DFT code", "known_error": "Against measurements, the electronic value was 5% too high on average (41 crystals). The static one was a median of 5% off (43), but up to 60% too high where a mode is soft, and over three times too high in rutile.", "pressure_at_this_lattice_GPa": -0.5, "static_permittivity": 36.0, "electronic_permittivity": 4.25}, "structure": {"about": "As relaxed above. The first 70 atoms are the film's.", "cell_in_the_plane_A": [[5.782, 0.0], [0.0, 5.826]], "symbols": "Sr Sr O O O O Zr Zr O O Sr Sr O O O O Zr Zr O O Sr Sr O O O O Zr Zr O O Sr Sr O O O O Zr Zr O O Sr Sr O O O O Zr Zr O O Sr Sr O O O O Zr Zr O O Sr Sr O O O O Zr Zr O O N N Mo Mo Mo Mo N N N N Mo Mo Mo Mo N N N N Mo Mo Mo Mo N N N N Mo Mo Mo Mo N N", "positions_A": "3.01 0.27 42.84; 5.67 3.19 42.84; 3.27 2.78 42.99; 5.41 5.69 42.99; 1.16 1.79 41.24; 1.74 4.70 41.24; 0.02 0.06 40.99; 2.88 2.97 40.99; 4.62 4.12 40.70; 4.06 1.21 40.70; 2.92 5.68 38.88; 5.76 2.77 38.88; 2.49 3.05 38.91; 0.41 0.14 38.91; 4.12 1.27 37.17; 4.56 4.19 37.17; 2.90 2.95 36.86; 0.00 0.03 36.86; 1.66 4.62 36.55; 1.23 1.71 36.55; 2.86 0.21 34.81; 0.04 3.13 34.81; 3.33 2.84 34.81; 5.35 5.75 34.81; 1.24 1.70 33.09; 1.66 4.61 33.09; 0.00 0.03 32.76; 2.89 2.95 32.76; 4.55 4.19 32.44; 4.13 1.28 32.44; 2.93 5.68 30.72; 5.75 2.77 30.72; 2.46 3.06 30.72; 0.44 0.14 30.72; 4.13 1.28 29.00; 4.55 4.19 29.00; 2.89 2.95 28.67; 0.00 0.03 28.67; 1.66 4.61 28.35; 1.24 1.70 28.35; 2.86 0.21 26.63; 0.04 3.13 26.63; 3.33 2.84 26.63; 5.35 5.75 26.63; 1.24 1.71 24.90; 1.66 4.62 24.90; 0.00 0.04 24.58; 2.90 2.95 24.58; 4.56 4.19 24.26; 4.12 1.28 24.26; 2.92 5.69 22.54; 5.76 2.78 22.54; 2.47 3.06 22.53; 0.42 0.14 22.53; 4.15 1.30 20.83; 4.53 4.21 20.83; 2.91 2.95 20.48; 5.77 5.86 20.48; 1.62 4.57 20.19; 1.28 1.66 20.19; 2.83 0.19 18.52; 0.07 3.10 18.52; 3.41 2.88 18.42; 5.27 5.79 18.42; 1.39 1.58 17.04; 1.51 4.50 17.04; 0.11 0.10 16.41; 2.78 3.01 16.41; 4.34 4.46 15.59; 4.34 1.55 15.59; 4.38 1.57 6.00; 4.30 4.48 6.00; 3.04 0.16 6.69; 2.97 2.97 6.78; 5.64 3.08 6.69; 5.71 0.05 6.78; 1.42 1.55 7.15; 1.48 4.47 7.15; 4.42 3.00 8.28; 4.26 0.09 8.28; 0.03 4.49 8.97; 0.02 1.51 8.97; 2.87 1.58 8.97; 2.88 4.42 8.97; 1.37 3.01 9.81; 1.52 0.09 9.81; 4.39 4.47 10.65; 4.29 1.56 10.65; 2.91 3.09 11.52; 2.91 0.04 11.52; -0.01 0.18 11.52; 5.77 2.96 11.52; 1.42 4.48 12.23; 1.48 1.56 12.23; 4.41 0.10 13.15; 4.27 3.01 13.15; 0.02 1.67 13.78; 0.02 4.36 13.77; 2.87 4.58 13.78; 2.87 1.45 13.77; 1.34 0.11 14.59; 1.56 3.02 14.59"}, "run_times": ["structure search with the learned potential PET-MAD and D3 (102 atoms): 326 s on 16 vCPUs (AMD EPYC).", "r²SCAN+rVV10 relaxation of the stack in our DFT code (102 atoms): 357 s on 16 vCPUs (AMD EPYC).", "r²SCAN+rVV10 gating of the stack with frozen ions in our DFT code, 2 runs (102 atoms): 463 to 492 s each on 16 vCPUs (AMD EPYC).", "r²SCAN+rVV10 gating of the stack with relaxed ions in our DFT code (102 atoms): 1,320 s on 32 vCPUs (AMD EPYC).", "r²SCAN+rVV10 dielectric response of the bulk crystal in our DFT code (20 atoms): 129 s on 16 vCPUs (AMD EPYC)."]}